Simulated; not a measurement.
{"formula": "Zn3V4(PO4)6", "space_group": "P-1", "property": "band gap", "method": {"name": "HSE06, without phonons or spin–orbit coupling", "program": "dft", "known_error": "In our tests on seven magnetic oxides of Ti or V, HSE06's gap was 0.9 to 2.2 eV wider than the measured one."}, "notes": ["Whether the gap is direct is judged in the zone of the magnetic cell, which is twice as large as the crystal's primitive cell and folds its bands.", "Excitations within a partly filled d shell can absorb light far below this gap.", "The remaining notes are on the crystal's structure and ground state.", "r²SCAN+U can choose the wrong magnetic order, or give one to a crystal that really has none."], "values": {"band_gap_eV": 3.28, "gap_type": "direct", "least_direct_gap_eV": 3.28, "sizes_of_the_largest_moments_within_atomic_spheres_μB": {"V": 1.51}}, "structure": {"cell": {"a": 6.366, "b": 7.861, "c": 9.366, "alpha": 105.64, "beta": 108.58, "gamma": 101.09}, "sites": [["Zn", "1a", 0, 0, 0], ["Zn", "2i", 0.2831, 0.8129, 0.293], ["V", "2i", 0.0444, 0.7148, 0.5223], ["V", "2i", 0.3894, 0.4618, 0.1143], ["P", "2i", 0.0867, 0.5917, 0.8337], ["P", "2i", 0.2277, 0.1437, 0.7683], ["P", "2i", 0.3964, 0.2305, 0.3676], ["O", "2i", 0.0164, 0.1795, 0.6571], ["O", "2i", 0.0628, 0.5416, 0.6548], ["O", "2i", 0.1035, 0.7885, 0.9129], ["O", "2i", 0.1238, 0.5407, 0.1626], ["O", "2i", 0.2151, 0.9428, 0.708], ["O", "2i", 0.2286, 0.201, 0.9409], ["O", "2i", 0.2454, 0.2789, 0.4602], ["O", "2i", 0.2754, 0.0343, 0.2374], ["O", "2i", 0.3075, 0.5427, 0.9197], ["O", "2i", 0.3688, 0.762, 0.5059], ["O", "2i", 0.449, 0.3642, 0.2833], ["O", "2i", 0.4558, 0.2645, 0.7705]], "relaxed_in": "r²SCAN+U (U = 1 eV on V)", "starting_structure": "a measured one from the Crystallography Open Database"}, "ground_state": {"method": "r²SCAN+U", "program": "dft", "energy_above_hull_meV_per_atom": 0, "band_gap_eV": 1.7, "magnetic_order": "antiferromagnetic"}, "run_times": {"this_property": ["HSE06 single point with band energies (74 atoms, 6 k-points, bands at 3 k-points, spin-polarised): 1.9 min on 32 vCPUs (AMD EPYC)."]}}